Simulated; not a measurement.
{"formula": "CaP2O6", "space_group": "Cc", "property": "electric field gradients and quadrupole couplings", "method": {"name": "r²SCAN", "program": "dft", "known_error": "In our tests on 74 crystals, 83 quadrupole couplings of various elements lay typically 10% from the measured ones, and within 25% four times in five, though small ones can be far off."}, "notes": ["The gradients are for atoms at rest. Vzz is the tensor's principal value of largest size. A coupling is the size of eQVzz/h, for the isotope's tabulated quadrupole moment Q (Stone, IAEA, INDC(NDS)-0833, 2021). A site's number counts its element's sites in the structure's order.", "The remaining notes are on the crystal's structure and ground state.", "The gap in r²SCAN is typically 20 to 30% too narrow, by our tests."], "caution": "Some of these results are doubtful; see the notes after them.", "structure": {"cell": {"a": 9.571, "b": 9.497, "c": 10.398, "beta": 93.37}, "sites": [["Ca", "4a", 0, 0.008, 0], ["Ca", "4a", 0.1739, 0.3197, 0.4835], ["P", "4a", 0.1836, 0.3122, 0.9131], ["P", "4a", 0.3776, 0.0138, 0.5965], ["P", "4a", 0.4126, 0.2676, 0.7495], ["P", "4a", 0.4378, 0.2337, 0.2435], ["O", "4a", 0.0275, 0.1778, 0.3404], ["O", "4a", 0.0656, 0.3578, 0.8064], ["O", "4a", 0.1259, 0.215, 0.0074], ["O", "4a", 0.2446, 0.0808, 0.5447], ["O", "4a", 0.26, 0.4433, 0.9535], ["O", "4a", 0.2839, 0.2179, 0.8285], ["O", "4a", 0.3368, 0.1081, 0.1954], ["O", "4a", 0.3612, 0.3631, 0.6422], ["O", "4a", 0.3682, 0.3155, 0.3442], ["O", "4a", 0.4607, 0.1214, 0.6945], ["O", "4a", 0.4809, 0.0404, 0.0087], ["O", "4a", 0.4937, 0.311, 0.1324]], "relaxed_in": "r²SCAN", "starting_structure": "a measured one from the Crystallography Open Database"}, "values": {"sites": {"Ca1": {"Vzz_1e21_V_per_m2": -3.12, "asymmetry": 0.91, "isotope": "43Ca", "quadrupole_coupling_size_MHz": 3.08, "highest_NQR_line_MHz": 0.601}, "Ca2": {"Vzz_1e21_V_per_m2": 3.2, "asymmetry": 0.34, "isotope": "43Ca", "quadrupole_coupling_size_MHz": 3.16, "highest_NQR_line_MHz": 0.669}, "P1": {"Vzz_1e21_V_per_m2": -8.09, "asymmetry": 0.56}, "P2": {"Vzz_1e21_V_per_m2": -7.92, "asymmetry": 0.54}, "P3": {"Vzz_1e21_V_per_m2": -6.03, "asymmetry": 0.6}, "P4": {"Vzz_1e21_V_per_m2": -6.83, "asymmetry": 0.6}, "O1": {"Vzz_1e21_V_per_m2": 8.47, "asymmetry": 0.25, "Vzz_axis": "towards a neighbouring P", "isotope": "17O", "quadrupole_coupling_size_MHz": 5.24, "highest_NQR_line_MHz": 1.55}, "O2": {"Vzz_1e21_V_per_m2": 13.0, "asymmetry": 0.53, "Vzz_axis": "at 26° to its shortest bond (to P)", "isotope": "17O", "quadrupole_coupling_size_MHz": 8.04, "highest_NQR_line_MHz": 2.3}, "O3": {"Vzz_1e21_V_per_m2": 8.13, "asymmetry": 0.13, "Vzz_axis": "towards a neighbouring P", "isotope": "17O", "quadrupole_coupling_size_MHz": 5.03, "highest_NQR_line_MHz": 1.5}, "O4": {"Vzz_1e21_V_per_m2": 8.79, "asymmetry": 0.23, "Vzz_axis": "towards a neighbouring P", "isotope": "17O", "quadrupole_coupling_size_MHz": 5.44, "highest_NQR_line_MHz": 1.61}, "O5": {"Vzz_1e21_V_per_m2": 8.63, "asymmetry": 0.19, "Vzz_axis": "towards a neighbouring P", "isotope": "17O", "quadrupole_coupling_size_MHz": 5.34, "highest_NQR_line_MHz": 1.59}, "O6": {"Vzz_1e21_V_per_m2": 12.8, "asymmetry": 0.51, "Vzz_axis": "at 25° to its shortest bond (to P)", "isotope": "17O", "quadrupole_coupling_size_MHz": 7.94, "highest_NQR_line_MHz": 2.28}, "O7": {"Vzz_1e21_V_per_m2": 13.2, "asymmetry": 0.52, "Vzz_axis": "at 27° to its shortest bond (to P)", "isotope": "17O", "quadrupole_coupling_size_MHz": 8.15, "highest_NQR_line_MHz": 2.33}, "O8": {"Vzz_1e21_V_per_m2": 8.21, "asymmetry": 0.15, "Vzz_axis": "towards a neighbouring P", "isotope": "17O", "quadrupole_coupling_size_MHz": 5.09, "highest_NQR_line_MHz": 1.52}, "O9": {"Vzz_1e21_V_per_m2": 8.48, "asymmetry": 0.34, "Vzz_axis": "towards a neighbouring P", "isotope": "17O", "quadrupole_coupling_size_MHz": 5.25, "highest_NQR_line_MHz": 1.54}, "O10": {"Vzz_1e21_V_per_m2": 13.5, "asymmetry": 0.46, "Vzz_axis": "at 26° to its shortest bond (to P)", "isotope": "17O", "quadrupole_coupling_size_MHz": 8.34, "highest_NQR_line_MHz": 2.41}, "O11": {"Vzz_1e21_V_per_m2": 8.3, "asymmetry": 0.06, "Vzz_axis": "towards a neighbouring P", "isotope": "17O", "quadrupole_coupling_size_MHz": 5.14, "highest_NQR_line_MHz": 1.54}, "O12": {"Vzz_1e21_V_per_m2": 8.5, "asymmetry": 0.07, "Vzz_axis": "towards a neighbouring P", "isotope": "17O", "quadrupole_coupling_size_MHz": 5.26, "highest_NQR_line_MHz": 1.58}}}, "ground_state": {"method": "r²SCAN", "program": "dft", "energy_above_hull_meV_per_atom": 0, "magnetic_order": "none"}, "notes_on_the_results": {"notes": ["By Löwdin's projections, O10's p orbital along the axis of Vzz holds 1.47 electrons, and the two across it 1.80 each on average; O2's p orbital along the axis of Vzz holds 1.48 electrons, and the two across it 1.80 each on average; O7's p orbital along the axis of Vzz holds 1.47 electrons, and the two across it 1.80 each on average. These counts move charge from anions to cations, so they compare only between sites with like neighbours, and to about 0.03 electron. In our tests such counts followed large changes of a gradient, but not always those of about 10%.", "Where the asymmetry is near 1, Vzz's sign and axis say little."]}, "run_times": {"this_property": ["r²SCAN single point with electric field gradients (36 atoms, 96 k-points): 25 s on 16 vCPUs (AMD EPYC).", "r²SCAN single point (36 atoms, 96 k-points): 37 s on 16 vCPUs (AMD EPYC).", "Together these used 17 vCPU-minutes."]}}